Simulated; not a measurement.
{"formula": "C2H10N2Nd2O16S4", "space_group": "P-1", "property": "electric field gradients and quadrupole couplings", "method": {"name": "r²SCAN+rVV10", "program": "our DFT code", "known_error": "In our tests on 74 crystals, 83 quadrupole couplings of various elements lay typically 10% from the measured ones, and within 25% four times in five, though small ones can be far off."}, "notes": ["The gradients are for atoms at rest. Vzz is the tensor's principal value of largest size. A coupling is the size of eQVzz/h, for the isotope's tabulated quadrupole moment Q (Stone, IAEA, INDC(NDS)-0833, 2021). A site's number counts its element's sites in the structure's order.", "Our tests had no ²H, and no ¹⁴N in a molecule. Where water or a CH₃, NH₃ or NH₄ group turns, a measured coupling is an average, and can be far smaller.", "Any hyperfine field from the 4f moments of Nd is left out.", "The remaining notes are on the crystal's structure and ground state.", "Nd is calculated as trivalent, with its 4f electrons held in the core, so their moment and levels are left out. Its PAW file is pslibrary's, regenerated with an added f projector that was set by agreement with VASP.", "The gap in r²SCAN+rVV10 is usually too narrow, but the 4f levels that are left out, above all Pr's and Tb's, can really lie inside a wide gap, and make the real one narrower still."], "caution": "Some of these results are doubtful; see the notes after them.", "structure": {"cell": {"a": 5.447, "b": 7.15, "c": 9.681, "alpha": 86.56, "beta": 82.7, "gamma": 80.14}, "sites": [["N", "2i", 0.2188, 0.2656, 0.0085], ["H", "2i", 0.0656, 0.4386, 0.8482], ["H", "2i", 0.0882, 0.1758, 0.0243], ["H", "2i", 0.2624, 0.5414, 0.9429], ["H", "2i", 0.2913, 0.276, 0.1009], ["H", "2i", 0.365, 0.2077, 0.9379], ["Nd", "2i", 0.2062, 0.2214, 0.4597], ["C", "2i", 0.1133, 0.456, 0.952], ["S", "2i", 0.2917, 0.8399, 0.7452], ["S", "2i", 0.2989, 0.7143, 0.3343], ["O", "2i", 0.1006, 0.7381, 0.7034], ["O", "2i", 0.1251, 0.5751, 0.386], ["O", "2i", 0.1547, 0.8974, 0.3935], ["O", "2i", 0.202, 0.9359, 0.8742], ["O", "2i", 0.3391, 0.7303, 0.1839], ["O", "2i", 0.3695, 0.9731, 0.6283], ["O", "2i", 0.4661, 0.3418, 0.6029], ["O", "2i", 0.4707, 0.2968, 0.2418]], "relaxed_in": "r²SCAN+rVV10", "starting_structure": "a measured one from the Crystallography Open Database"}, "values": {"sites": {"N": {"Vzz_1e21_V_per_m2": 2.23, "asymmetry": 0.27, "Vzz_axis": "towards a neighbouring C", "isotope": "14N", "quadrupole_coupling_size_MHz": 1.1, "highest_NQR_line_MHz": 0.901}, "H1": {"Vzz_1e21_V_per_m2": 2.64, "asymmetry": 0.09, "isotope": "2H", "quadrupole_coupling_size_MHz": 0.182, "highest_NQR_line_MHz": 0.141}, "H2": {"Vzz_1e21_V_per_m2": 2.86, "asymmetry": 0.05, "isotope": "2H", "quadrupole_coupling_size_MHz": 0.198, "highest_NQR_line_MHz": 0.151}, "H3": {"Vzz_1e21_V_per_m2": 2.69, "asymmetry": 0.1, "isotope": "2H", "quadrupole_coupling_size_MHz": 0.186, "highest_NQR_line_MHz": 0.144}, "H4": {"Vzz_1e21_V_per_m2": 2.65, "asymmetry": 0.04, "isotope": "2H", "quadrupole_coupling_size_MHz": 0.183, "highest_NQR_line_MHz": 0.139}, "H5": {"Vzz_1e21_V_per_m2": 2.94, "asymmetry": 0.05, "isotope": "2H", "quadrupole_coupling_size_MHz": 0.203, "highest_NQR_line_MHz": 0.155}, "Nd": {"Vzz_1e21_V_per_m2": null}, "C": {"Vzz_1e21_V_per_m2": 3.79, "asymmetry": 0.34}, "S1": {"Vzz_1e21_V_per_m2": -2.43, "asymmetry": 0.87, "isotope": "33S", "quadrupole_coupling_size_MHz": 4.07, "highest_NQR_line_MHz": 2.28}, "S2": {"Vzz_1e21_V_per_m2": -3.23, "asymmetry": 0.52, "isotope": "33S", "quadrupole_coupling_size_MHz": 5.42, "highest_NQR_line_MHz": 2.83}, "O1": {"Vzz_1e21_V_per_m2": 13.6, "asymmetry": 0.09, "isotope": "17O", "quadrupole_coupling_size_MHz": 8.41, "highest_NQR_line_MHz": 2.52}, "O2": {"Vzz_1e21_V_per_m2": 13.5, "asymmetry": 0.15, "isotope": "17O", "quadrupole_coupling_size_MHz": 8.37, "highest_NQR_line_MHz": 2.5}, "O3": {"Vzz_1e21_V_per_m2": 13.8, "asymmetry": 0.23, "isotope": "17O", "quadrupole_coupling_size_MHz": 8.51, "highest_NQR_line_MHz": 2.53}, "O4": {"Vzz_1e21_V_per_m2": 12.4, "asymmetry": 0.12, "isotope": "17O", "quadrupole_coupling_size_MHz": 7.68, "highest_NQR_line_MHz": 2.3}, "O5": {"Vzz_1e21_V_per_m2": 12.7, "asymmetry": 0.15, "isotope": "17O", "quadrupole_coupling_size_MHz": 7.87, "highest_NQR_line_MHz": 2.35}, "O6": {"Vzz_1e21_V_per_m2": 13.4, "asymmetry": 0.21, "isotope": "17O", "quadrupole_coupling_size_MHz": 8.3, "highest_NQR_line_MHz": 2.47}, "O7": {"Vzz_1e21_V_per_m2": 13.7, "asymmetry": 0.09, "isotope": "17O", "quadrupole_coupling_size_MHz": 8.47, "highest_NQR_line_MHz": 2.54}, "O8": {"Vzz_1e21_V_per_m2": 13.0, "asymmetry": 0.11, "isotope": "17O", "quadrupole_coupling_size_MHz": 8.05, "highest_NQR_line_MHz": 2.41}}}, "ground_state": {"method": "r²SCAN+rVV10", "program": "our DFT code", "energy_above_hull_meV_per_atom": 50, "magnetic_order_without_4f_moments": "none"}, "notes_on_the_results": {"notes": ["In 10²¹ V/m², Vzz comes out as −4.52 (asymmetry 0.79) at Nd. That isn't given as a value, since the 4f electrons are frozen as a round shell, which leaves out their own gradient.", "By Löwdin's projections, N's p orbital along the axis of Vzz holds 1.27 electrons, and the two across it 1.41 each on average. These counts move charge from anions to cations, so they compare only between sites with like neighbours, and to about 0.03 electron. In our tests an imbalance of under 0.2 electron followed the gradient poorly.", "Where the asymmetry is near 1, Vzz's sign and axis say little."]}, "run_times": {"this_property": ["Our DFT code, r²SCAN+rVV10 single point with electric field gradients (36 atoms, 112 k-points): 25 s on 16 vCPUs (AMD EPYC).", "Our DFT code, r²SCAN+rVV10 single point (36 atoms, 112 k-points): 30 s on 16 vCPUs (AMD EPYC).", "Together these used 15 vCPU-minutes."]}}